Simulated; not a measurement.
{"formula": "CuPtCrO6", "space_group": "C2/c", "property": "plasma frequency and Fermi velocity", "method": {"name": "r²SCAN+U (U = 3 eV on Cu and 1 eV on Cr)", "program": "The DFT code and BoltzTraP2 26.3.1", "known_error": "In our tests on 28 metals, its plasma frequencies missed the measured ones by 13% in the median and were mostly too high, most of all in the magnets Fe and FeSn, at 1.7 and 2.6 times the measured."}, "notes": ["BoltzTraP2 interpolated the bands from 2464 irreducible k-points. The sums over the Fermi surface are at 300 K, without spin–orbit coupling. The plasma frequency is Drude's, unscreened. All electrons are taken to have one mean free path λ, which isn't calculated. Correlations that make electrons heavier are left out.", "These figures depend on the U, and this method can leave a real Mott insulator metallic.", "These are the figures of the magnetic order that is given, and can change much with that order.", "The remaining notes are on the crystal's structure and ground state.", "r²SCAN+U can choose the wrong magnetic order, or give one to a crystal that really has none.", "With a U, an order of the d orbitals can distort a crystal far more than it really does."], "caution": "The crystal's structure or ground state is in some doubt; see the notes after the results.", "structure": {"cell": {"a": 5.085, "b": 8.504, "c": 8.499, "beta": 92.91}, "sites": [["Cu", "4a", 0, 0, 0], ["Pt", "4e", 0, 0.3314, 0.25], ["Cr", "4e", 0, 0.6675, 0.25], ["O", "8f", 0.1337, 0.4946, 0.6271], ["O", "8f", 0.1595, 0.1783, 0.6284], ["O", "8f", 0.1758, 0.1699, 0.1267]], "relaxed_in": "r²SCAN+U (U = 3 eV on Cu and 1 eV on Cr)", "starting_structure": "a calculated one from the Alexandria database"}, "values": {"plasma_frequency_eV": 1.46, "rms_fermi_velocity_1e5_m_per_s": 1.37, "resistivity_times_mean_free_path_1e-16_ohm_m2": 34.8, "lowest_plasma_frequency_eV": 1.2, "highest_plasma_frequency_eV": 1.83, "resistivity_times_mean_free_path_along_best_axis_1e-16_ohm_m2": 23.5, "resistivity_times_mean_free_path_along_worst_axis_1e-16_ohm_m2": 48.5, "spin_polarisation_of_current_percent": -100}, "ground_state": {"method": "r²SCAN+U", "program": "dft", "energy_above_hull_meV_per_atom": 175, "magnetic_order": "ferrimagnetic"}, "notes_on_the_results": {"notes": ["The plasma frequency is 1.83 eV at 4° from [10−1], 1.25 at 26° from the normal to the bc plane and 1.20 along b, with a root mean square of 1.46.", "The resistivity times λ is 23.5 × 10⁻¹⁶ Ω m² along [10−1], 43.2 at 27° from [101] and 48.5 along b, with a harmonic mean of 34.8.", "The mean plasma frequency is 0.00 eV for the majority spin and 1.46 eV for the minority spin, which add in squares. In these sums the two spins have 0.00 and 0.44 states per eV and atom. With one relaxation time, the current's spin polarisation is 100%, in favour of the minority spin.", "The remaining notes are on the crystal's structure and ground state.", "The crystal's relaxation began in space group P-31c with 18 atoms in the primitive cell, and didn't keep that symmetry.", "The crystal comes out as a metal with its U, which suits insulators: a U favours moments, and an order of charges or orbitals that would open a gap can be missed."]}, "run_times": {"this_property": ["r²SCAN+U single point with band energies, 13 runs (18 atoms, 500 k-points, spin-polarised): from 24 s (bands at 130 k-points) to 2.5 min (bands at 410 k-points) on 16 vCPUs, summing to 14 min.", "BoltzTraP2, band interpolation and Boltzmann transport, 4 runs (18 atoms): from 6 s (12 bands, 130 irreducible k-points) to 36 s (13 bands, 2,464 irreducible k-points) on 4 vCPUs (Intel Xeon), summing to 57 s.", "Together these used 3.8 vCPU-hours."]}}